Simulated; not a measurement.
{"formula": "FeNi2PdN", "space_group": "P4/mmm", "property": "relaxed structure and formation energy", "method": {"name": "r²SCAN", "program": "dft", "known_error": "On magnetic metals in our tests, it missed measured formation enthalpies by 0.08 eV per atom and volumes by 2% on average. Its competing phases and elements may have used any of our builds. Put on one zero, their energies agreed within 0.13 meV per atom in nine of ten, but about one magnetic run in fifty ended in another state."}, "notes": ["A learned potential took the relaxation's first steps, and DFT finished it. No distortion of lower symmetry was looked for, except any that an order of spins or orbitals brings, so the crystal may be unstable against one.", "The hull is built from a list of measured and predicted phases of these elements, in the same method. Most of those were relaxed by a learned potential and then loosely by DFT, which in a few left the potential's cell as it was.", "In our tests the cohesive energies of 22 transition metals missed by 0.4 eV per atom on average, and a compound carries its elements' errors in proportion.", "The states at the Fermi level are averaged over about 0.1 eV.", "Our list of phases has no other structure of this formula, so none was compared.", "r²SCAN can give a metal moments that are too large, or that the real one lacks, and can choose the wrong order."], "structure": {"cell": {"a": 3.773, "c": 3.854}, "sites": [["Fe", "1a", 0, 0, 0], ["Ni", "2e", 0, 0.5, 0.5], ["Pd", "1c", 0.5, 0.5, 0], ["N", "1b", 0, 0, 0.5]], "relaxed_in": "r²SCAN", "before_relaxation": {"source": "a calculated one from the Alexandria database", "space_group": "P4/mmm", "cell": {"a": 3.805, "c": 3.86}, "sites": [["Fe", "1a", 0, 0, 0], ["Ni", "2e", 0, 0.5, 0.5], ["Pd", "1c", 0.5, 0.5, 0], ["N", "1b", 0, 0, 0.5]]}}, "values": {"formation_energy_eV_per_atom": -0.124, "energy_above_hull_meV_per_atom": 0, "cohesive_energy_eV_per_atom": 4.7, "band_gap_eV": 0.0, "states_at_fermi_level_per_eV_per_atom": 0.6, "unenhanced_sommerfeld_coefficient_mJ_per_K2_per_mol_of_atoms": 1.41, "density_g_per_cm3": 8.89, "volume_Å3_per_atom": 10.97, "magnetic_order": "ferromagnetic", "kind_of_order_is_decided_in_this_method": true, "net_moment_μB_per_formula_unit": 4.32, "dimensions_of_bonding": 3, "is_polar": false, "nearest_neighbours_Å": {"Ni–N": 1.89, "Fe–N": 1.93, "Fe–Pd": 2.67}, "neighbours": {"Fe": "2 N at 1.93 Å (180° apart), 4 Pd at 2.67 Å and 8 Ni at 2.70 Å", "Ni": "2 N at 1.89 Å (180° apart), 4 Ni at 2.67 Å, 4 Fe at 2.70 Å and 4 Pd at 2.70 Å", "Pd": "4 Fe at 2.67 Å and 8 Ni at 2.70 Å [cuboctahedron]", "N": "4 Ni at 1.89 Å and 2 Fe at 1.93 Å [NNi₄Fe₂ octahedron]"}, "shortest_distances_of_other_pairs_Å": {"Fe–Fe": 3.77, "Pd–Pd": 3.77}, "lowest_mixture_of_other_formulas": [{"formula": "FeNi3", "space_group": "Pm-3m", "share_of_atoms": 0.48, "formation_energy_eV_per_atom": -0.13, "structure_is_from": "the Materials Project"}, {"formula": "Fe2NiPd6", "space_group": "Fmmm", "share_of_atoms": 0.288, "formation_energy_eV_per_atom": -0.155, "structure_is_from": "Alexandria"}, {"formula": "N2", "space_group": "Pa-3", "share_of_atoms": 0.192, "formation_energy_eV_per_atom": -0.016, "structure_is_from": "the Materials Project"}, {"formula": "Fe2NiPdN", "space_group": "P4/mmm", "share_of_atoms": 0.04, "formation_energy_eV_per_atom": -0.158, "structure_is_from": "Alexandria"}], "energy_above_that_mixture_meV_per_atom": -7}, "notes_on_the_results": {"notes": ["The formation energy is relative to ferromagnetic bcc Fe, ferromagnetic fcc Ni, fcc Pd (ferromagnetic in r²SCAN, unlike the real metal; the moments lower that metal by about 10 meV per Pd atom) and N₂ molecules."]}, "run_times": {"relaxation_and_ground_state": ["The learned potential PET-OMat, first guess at the structure, which DFT may not use (5 atoms): 9 s on 4 vCPUs (AMD EPYC).", "r²SCAN single point, 16 runs: from 7 s (5 atoms, 150 k-points, spin-polarised) to 26 s (10 atoms, 784 k-points, spin-polarised) on 4 vCPUs (AMD EPYC), summing to 3.6 min.", "r²SCAN single point, 2 runs (20 atoms, spin-polarised): 11 s (196 k-points, light settings) and 33 s (392 k-points) on 16 vCPUs (AMD EPYC).", "r²SCAN relaxation (5 atoms, 686 k-points, spin-polarised, 6 steps): 19 s on 4 vCPUs (AMD EPYC).", "r²SCAN relaxation, 3 runs (spin-polarised, 5 steps): from 8 s (10 atoms, 350 k-points) to 27 s (20 atoms, 196 k-points) on 16 vCPUs (AMD EPYC), summing to 45 s.", "r²SCAN single point with band energies (5 atoms, 1,458 k-points, bands at 322 k-points, spin-polarised): 10 s on 16 vCPUs (AMD EPYC).", "Together these used 43 vCPU-minutes."]}}